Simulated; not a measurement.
{"material": "amorphous SiO₂/largely crystalline HfO₂ with an oxide layer of 75% Nb and 25% Lu", "family": "dipole layers between amorphous silica and largely crystalline hafnia", "design": {"dopant": "Lu", "codopant": "Nb", "share": 75}, "added_cations_1e14_per_cm2": {"Lu": 1.81, "Nb": 5.44}, "method": "Learned potentials made this structure. NEP89 quenched the two films, and PET-MAD relaxed them, and then, with every mass set to 25 u, melted the middle of the stack at 5000 K, held it at 3200 K for 4.5 ps, cooled it to 1400 K in 9 ps and then to 100 K, and relaxed it. r²SCAN at 500 eV (PAW, Γ point, dipole correction) then relaxed it for up to 12 steps, towards 0.12 eV/Å. Atoms tagged 0 stayed where the potentials put them, and those tagged 2 moved as one body. The undoped stacks' and crystalline oxides' values were calculated beforehand in the DFT code, with the same PAW files. A threshold shift is the vacuum step of a blank, which is the same stack with a layer of HfO₂, less this stack's.", "check_against_measurements": "This method missed its check: for six elements, differences between mean shifts were 0.32 V off, where 0.25 was allowed and predicting no change gives 0.44. That supports a large change's direction, and not its size. The other quantities are unchecked. No measured shift was compared for Lu. No measured shift was compared for Nb.", "limits": "There is no silicon channel, gate metal or fixed charge, and the layer was put at the interface by hand. The potentials have no explicit long-range electrostatics. PET-MAD's energies favour large dipoles more than r²SCAN's do, so it probably exaggerates differences between layers. The slab's free faces can set its gap. The melt's height is fixed by an assumed volume for each oxide, which the added thickness mostly repeats.", "note": "This is one small glass. Its step scatters from glass to glass by 0.6 to 1.2 V, depending on the layer, so only the mean of many is a prediction. A state's shares are as the DFT code divides it among the atoms, and another division would give other shares.", "zero_of_the_shifts": "The blank only adds HfO₂ to HfO₂, which should shift nothing, yet its vacuum step lies 0.26 ± 0.05 V from that of the stack with no layer, for an unknown cause. So the zero of these shifts is unsure by about that much, and those from the blank were mostly more negative than the measured ones. This layer's mean shift is negative from the blank and positive from the stack with no layer, so the calculation doesn't show which way it moves a threshold.", "threshold_shift_of_all_cells_V": {"mean": -0.07, "standard_error": 0.066, "cells": 128, "mean_from_the_stack_with_no_layer": 0.194}, "r2SCAN": {"vacuum_step_hafnia_less_silica_eV": -1.291, "slab_gap_eV": 3.366, "highest_filled_state_shares": {"Si": 0.03, "O": 0.92, "Hf": 0.0, "Nb": 0.01, "Lu": 0.04}, "lowest_empty_state_shares": {"Si": 0.0, "O": 0.3, "Hf": 0.02, "Nb": 0.67, "Lu": 0.0}, "threshold_shift_V": 0.33, "largest_force_left_eV_per_angstrom": 0.079, "dopants": {"Lu": {"effective_coordination_number": 4.68, "oxygen_bond_angstrom": 2.19, "share_of_its_oxygens_on_Si": 0.3, "share_of_its_oxygens_on_Hf": 0.2}, "Nb": {"effective_coordination_number": 4.03, "oxygen_bond_angstrom": 1.878, "share_of_its_oxygens_on_Si": 0.18, "share_of_its_oxygens_on_Hf": 0.36}}, "Si_O_Si_bridges": 45, "oxygens_on_one_Si": 6, "O_O_bonds": 0}, "structure_from_the_learned_potentials": {"cell_angstrom": [10.5, 10.5, 30.0], "elements": "Si O Si O O Si Si O Si O O O O Si O Si O O O O Si O Si O O Si Si Si O O O O Si O O Si O O O Si O O O Si O Si O O O O O O O Si Si O O O O O O O Si Si Si O Si O O Si O O Hf Hf Hf Hf Hf O O O Hf Hf O Hf Hf O O O O O O Hf O O O O O O Hf Hf O Hf O O O O O O Hf O O O Hf O Hf O Hf Hf O O O O O Hf O Hf O O O O O Hf Hf O Hf Hf O O O O O O O O O O Nb O O O O O O O O Nb Nb O O O Nb O O Nb O Lu Nb O O Lu", "tags": "11110010100100000000010111100001010100101010001010110011000111111111001122212222211122112112121211111212111212122212112122121212122112212111212211111111111111111111111111", "positions_angstrom": [[7.161, 4.789, 9.335], [4.931, 3.007, 12.461], [0.584, 1.713, 11.478], [7.109, 6.33, 13.632], [0.617, 8.298, 5.965], [5.634, 7.336, 8.645], [4.776, 4.259, 11.4], [6.863, 6.361, 9.095], [5.565, 6.748, 13.374], [8.092, 10.269, 8.041], [0.619, 5.64, 6.1], [4.961, 8.024, 9.938], [3.835, 1.949, 5.474], [0.667, 4.243, 6.93], [4.625, 6.351, 7.819], [8.202, 0.136, 6.446], [4.425, 3.103, 7.716], [7.179, 9.641, 5.634], [0.771, 4.534, 8.529], [8.822, 2.155, 8.675], [4.677, 1.736, 8.554], [5.94, 4.206, 10.248], [8.435, 2.931, 7.308], [2.391, 9.977, 10.026], [8.043, 7.72, 17.009], [9.879, 7.499, 10.617], [3.22, 0.572, 10.907], [1.352, 7.004, 6.56], [7.817, 1.752, 6.323], [5.42, 7.312, 5.473], [9.778, 3.491, 6.608], [10.455, 8.975, 10.453], [3.579, 0.453, 6.117], [8.108, 2.742, 12.075], [2.006, 3.444, 6.498], [4.413, 8.461, 11.429], [9.753, 10.49, 5.966], [1.272, 7.04, 8.194], [0.676, 6.336, 10.753], [5.799, 8.831, 6.039], [4.31, 10.105, 11.596], [2.869, 7.014, 6.012], [0.129, 3.29, 11.406], [7.788, 0.97, 9.089], [6.238, 1.427, 8.878], [0.658, 9.84, 6.462], [8.514, 4.569, 10.244], [2.009, 0.063, 5.908], [9.5, 6.791, 9.188], [0.725, 9.852, 8.071], [7.98, 0.54, 10.645], [9.853, 5.243, 16.49], [3.978, 0.544, 7.695], [3.627, 3.347, 6.32], [8.619, 6.484, 13.136], [0.377, 1.061, 9.999], [5.976, 8.555, 7.632], [4.214, 4.76, 5.721], [7.401, 4.099, 7.831], [8.833, 7.424, 11.817], [7.562, 0.53, 13.377], [3.907, 1.712, 9.978], [9.116, 3.903, 11.605], [0.463, 6.014, 9.118], [8.366, 1.127, 12.128], [3.096, 7.655, 11.824], [0.845, 10.061, 9.629], [9.253, 5.046, 12.748], [4.566, 9.791, 5.556], [4.319, 6.324, 6.216], [9.977, 0.964, 12.403], [3.323, 4.557, 10.827], [6.846, 4.433, 22.995], [9.434, 2.68, 24.094], [4.183, 9.682, 24.087], [2.725, 4.424, 19.121], [9.436, 9.679, 24.091], [8.287, 0.933, 24.519], [5.437, 6.181, 22.511], [2.715, 6.182, 22.706], [1.6, 4.433, 22.998], [5.226, 6.196, 20.354], [4.108, 4.358, 20.626], [0.016, 2.774, 20.386], [9.433, 6.178, 24.093], [5.477, 4.435, 24.47], [2.137, 4.576, 16.964], [2.021, 6.287, 14.435], [0.227, 7.935, 24.46], [6.562, 7.902, 20.818], [4.366, 4.451, 15.404], [1.6, 7.933, 22.99], [6.571, 0.948, 20.825], [8.285, 4.433, 24.522], [9.396, 9.612, 18.724], [0.226, 4.428, 24.468], [0.139, 2.694, 15.695], [1.379, 4.398, 20.824], [2.594, 7.705, 18.865], [2.588, 0.96, 19.051], [4.002, 0.976, 20.656], [6.849, 7.928, 22.992], [3.923, 6.022, 18.779], [2.713, 2.685, 22.71], [3.941, 2.654, 18.616], [1.329, 0.998, 20.776], [1.702, 9.556, 19.1], [0.188, 2.675, 22.512], [5.232, 2.648, 20.371], [7.967, 6.179, 22.7], [9.312, 7.986, 20.63], [5.434, 2.691, 22.51], [6.85, 0.933, 22.992], [2.712, 9.683, 22.698], [0.135, 9.618, 20.417], [5.476, 0.934, 24.459], [7.905, 0.885, 19.109], [5.201, 9.807, 20.276], [8.287, 7.925, 24.519], [1.369, 2.791, 18.788], [7.962, 2.684, 22.705], [3.036, 7.936, 24.517], [9.285, 4.422, 20.772], [4.183, 2.684, 24.096], [1.352, 6.114, 18.964], [1.597, 0.932, 22.992], [9.358, 1.051, 20.427], [3.036, 0.931, 24.518], [1.322, 7.863, 20.865], [0.185, 9.684, 22.506], [5.477, 7.933, 24.463], [7.879, 7.876, 19.166], [7.92, 4.492, 19.277], [3.036, 4.436, 24.527], [4.185, 6.183, 24.096], [10.473, 6.212, 20.448], [5.436, 9.678, 22.503], [2.926, 7.515, 16.902], [6.276, 10.23, 15.995], [6.597, 4.404, 20.842], [0.192, 6.178, 22.513], [8.593, 0.931, 17.19], [0.227, 0.928, 24.466], [7.959, 9.68, 22.71], [6.761, 2.641, 18.874], [9.435, 7.157, 14.355], [10.224, 10.23, 16.943], [4.233, 10.439, 18.387], [4.877, 5.528, 12.519], [0.287, 8.3, 16.828], [6.793, 9.692, 18.958], [9.128, 6.165, 18.895], [2.135, 1.371, 11.871], [4.1, 8.075, 20.201], [5.616, 8.08, 12.476], [9.534, 7.065, 16.236], [3.25, 6.108, 15.702], [9.512, 10.24, 15.253], [1.222, 0.702, 17.253], [6.739, 2.248, 15.707], [0.376, 3.699, 17.052], [4.718, 6.943, 14.736], [9.443, 3.249, 18.515], [7.619, 0.696, 15.324], [6.658, 6.138, 18.932], [2.324, 5.769, 12.216], [3.92, 3.148, 14.127], [2.406, 3.835, 13.501], [3.775, 1.655, 15.218], [5.036, 1.365, 16.825]]}, "structure_after_r2SCAN": {"cell_angstrom": [10.5, 10.5, 30.0], "elements": "Si O Si O O Si Si O Si O O O O Si O Si O O O O Si O Si O O Si Si Si O O O O Si O O Si O O O Si O O O Si O Si O O O O O O O Si Si O O O O O O O Si Si Si O Si O O Si O O Hf Hf Hf Hf Hf O O O Hf Hf O Hf Hf O O O O O O Hf O O O O O O Hf Hf O Hf O O O O O O Hf O O O Hf O Hf O Hf Hf O O O O O Hf O Hf O O O O O Hf Hf O Hf Hf O O O O O O O O O O Nb O O O O O O O O Nb Nb O O O Nb O O Nb O Lu Nb O O Lu", "tags": "11110010100100000000010111100001010100101010001010110011000111111111001122212222211122112112121211111212111212122212112122121212122112212111212211111111111111111111111111", "positions_angstrom": [[7.194, 4.795, 9.319], [4.982, 2.943, 12.37], [0.674, 1.729, 11.441], [7.262, 6.304, 13.624], [0.617, 8.298, 5.965], [5.634, 7.336, 8.645], [4.849, 4.23, 11.353], [6.863, 6.361, 9.095], [5.719, 6.689, 13.314], [8.092, 10.269, 8.041], [0.619, 5.64, 6.1], [4.962, 8.024, 9.929], [3.835, 1.949, 5.474], [0.667, 4.243, 6.93], [4.625, 6.351, 7.819], [8.202, 0.136, 6.446], [4.425, 3.103, 7.716], [7.179, 9.641, 5.634], [0.771, 4.534, 8.529], [8.822, 2.155, 8.675], [4.677, 1.736, 8.554], [5.998, 4.144, 10.198], [8.435, 2.931, 7.308], [2.438, 9.944, 10.02], [8.29, 7.668, 16.86], [9.918, 7.53, 10.596], [3.272, 0.529, 10.908], [1.352, 7.004, 6.56], [7.817, 1.752, 6.323], [5.42, 7.312, 5.473], [9.778, 3.491, 6.608], [10.493, 9.004, 10.456], [3.579, 0.453, 6.117], [8.2, 2.739, 12.024], [2.006, 3.444, 6.498], [4.47, 8.421, 11.443], [9.753, 10.49, 5.966], [1.272, 7.04, 8.194], [0.707, 6.356, 10.732], [5.799, 8.831, 6.039], [4.346, 10.063, 11.616], [2.869, 7.014, 6.012], [0.217, 3.302, 11.335], [7.788, 0.97, 9.089], [6.238, 1.427, 8.878], [0.658, 9.84, 6.462], [8.567, 4.588, 10.208], [2.009, 0.063, 5.908], [9.513, 6.819, 9.179], [0.725, 9.852, 8.071], [8.029, 0.52, 10.624], [10.067, 5.095, 16.318], [3.978, 0.544, 7.695], [3.627, 3.347, 6.32], [8.757, 6.466, 13.103], [0.471, 1.087, 9.96], [5.976, 8.555, 7.632], [4.214, 4.76, 5.721], [7.401, 4.099, 7.831], [8.887, 7.438, 11.804], [7.682, 0.488, 13.317], [3.926, 1.687, 9.983], [9.2, 3.901, 11.542], [0.462, 6.016, 9.108], [8.458, 1.126, 12.078], [3.169, 7.604, 11.863], [0.895, 10.068, 9.619], [9.385, 5.036, 12.685], [4.566, 9.791, 5.556], [4.319, 6.324, 6.216], [10.065, 0.979, 12.355], [3.395, 4.562, 10.803], [7.134, 4.362, 22.817], [9.722, 2.609, 23.916], [4.471, 9.611, 23.908], [3.007, 4.348, 18.961], [9.724, 9.608, 23.913], [8.575, 0.862, 24.341], [5.725, 6.11, 22.332], [3.003, 6.111, 22.528], [1.888, 4.362, 22.82], [5.525, 6.119, 20.178], [4.398, 4.274, 20.451], [0.302, 2.705, 20.218], [9.721, 6.108, 23.915], [5.765, 4.364, 24.292], [2.381, 4.504, 16.82], [2.164, 6.252, 14.397], [0.515, 7.864, 24.282], [6.857, 7.818, 20.647], [4.528, 4.349, 15.24], [1.888, 7.862, 22.812], [6.859, 0.877, 20.652], [8.573, 4.362, 24.344], [9.678, 9.554, 18.56], [0.514, 4.357, 24.289], [0.392, 2.572, 15.534], [1.665, 4.321, 20.655], [2.882, 7.639, 18.742], [2.855, 0.88, 18.888], [4.289, 0.91, 20.488], [7.137, 7.857, 22.813], [4.207, 5.947, 18.621], [3.0, 2.614, 22.532], [4.232, 2.568, 18.435], [1.622, 0.927, 20.605], [1.98, 9.485, 18.942], [0.476, 2.604, 22.334], [5.523, 2.574, 20.197], [8.255, 6.108, 22.522], [9.602, 7.912, 20.454], [5.722, 2.62, 22.332], [7.138, 0.862, 22.814], [3.0, 9.612, 22.52], [0.416, 9.552, 20.243], [5.764, 0.863, 24.28], [8.198, 0.814, 18.952], [5.484, 9.738, 20.1], [8.574, 7.854, 24.341], [1.661, 2.71, 18.637], [8.25, 2.613, 22.527], [3.324, 7.865, 24.339], [9.566, 4.361, 20.58], [4.471, 2.613, 23.918], [1.645, 6.038, 18.809], [1.885, 0.861, 22.814], [9.652, 0.979, 20.267], [3.324, 0.86, 24.339], [1.612, 7.79, 20.689], [0.473, 9.613, 22.328], [5.765, 7.862, 24.285], [8.16, 7.812, 19.004], [8.208, 4.421, 19.087], [3.324, 4.365, 24.349], [4.473, 6.112, 23.918], [10.756, 6.142, 20.268], [5.724, 9.607, 22.325], [3.169, 7.465, 16.788], [6.528, 10.132, 15.912], [6.891, 4.344, 20.66], [0.48, 6.107, 22.335], [8.896, 0.862, 17.042], [0.514, 0.857, 24.288], [8.247, 9.609, 22.531], [7.066, 2.574, 18.724], [9.642, 7.102, 14.295], [10.513, 10.137, 16.77], [4.509, 10.337, 18.246], [5.065, 5.471, 12.451], [0.545, 8.204, 16.707], [7.087, 9.622, 18.802], [9.435, 6.112, 18.68], [2.2, 1.337, 11.875], [4.403, 7.997, 20.057], [5.72, 8.03, 12.428], [9.786, 6.951, 16.165], [3.431, 6.033, 15.618], [9.754, 10.142, 15.105], [1.497, 0.637, 17.098], [6.97, 2.161, 15.643], [0.624, 3.589, 16.88], [4.896, 6.866, 14.685], [9.731, 3.154, 18.354], [7.858, 0.611, 15.247], [6.952, 6.064, 18.755], [2.35, 5.719, 12.2], [3.978, 3.055, 14.022], [2.449, 3.772, 13.444], [3.928, 1.542, 15.105], [5.248, 1.288, 16.663]]}, "run_times": ["melt and quench of 2 cells with the learned potential PET-MAD, 64 runs (170 atoms): 2,197 to 5,024 s each on 4 vCPUs (AMD EPYC, Intel Xeon).", "r²SCAN relaxation, 128 runs (170 atoms): 110 to 1,292 s each on 16 vCPUs (AMD EPYC, Intel Xeon).", "HSE06 single point, 4 runs (170 atoms): 473 to 808 s each on 16 vCPUs (AMD EPYC, Intel Xeon)."]}